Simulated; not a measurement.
{"series": "Responses to fields and strains: Fluorite oxides with 4 Ga on cation sites and 4 Nb on cation sites, in a cell of 32 formula units, stress-free", "what_changes": "the host", "about": "These values are gathered from the members' own records, and the series may have further members that aren't given here. A pair of members is compared in the methods that have both. The methods disagree on it if two put it in opposite orders, each by more than any stated margin, and it's otherwise too close to tell if one is within that margin. Signs are counted likewise. A percentage is null where the mean size is within the margin. Agreement between methods doesn't show that they're right.", "quantities": [{"quantity": "the polar phase's mean static permittivity", "methods_and_checks": ["DFT, for one domain at 0 K, from structures that the learned potential PET-MAD proposed. Each functional has its own relaxations. Against measurements, the static permittivity of stress-free cells in r²SCAN+rVV10 had errors of −31 to +145% (8 values) in HfO2 and its alloys and −11 to +27% (6 values) in ZrO2 and its alloys."], "members": [{"member": "Hf0.5Zr0.5O2", "note": "In r²SCAN the polar cell lies 33% of the way from the pure phase to the tetragonal phase, so its piezoelectric constants can be far from an undistorted one's.", "r²SCAN+rVV10": 27.0, "r²SCAN": 35.5, "PBEsol": 28.2, "LDA": 25.6}, {"member": "HfO2", "r²SCAN+rVV10": 24.8, "r²SCAN": 28.9, "PBEsol": 26.2, "LDA": 24.1}, {"member": "ZrO2", "note": "No value in r²SCAN+rVV10. It relaxed to a structure nearer to the tetragonal phase."}], "agreement": {"margin": 0.3, "all methods": {"on_each_member's_sign": {"agree": 2, "disagree": 0}, "on_each_pair's_order": {"agree": 1, "disagree": 0}}, "r²SCAN against r²SCAN+rVV10": {"on_each_member's_sign": {"agree": 2, "disagree": 0}, "on_each_pair's_order": {"agree": 1, "disagree": 0}, "mean_difference": 6.3, "mean_absolute_difference_as_percent_of_the_mean_size": 24.3, "mean_absolute_difference_in_changes_between_members_as_percent_of_their_mean_size": 200.0}, "PBEsol against r²SCAN+rVV10": {"on_each_member's_sign": {"agree": 2, "disagree": 0}, "on_each_pair's_order": {"agree": 1, "disagree": 0}, "mean_difference": 1.3, "mean_absolute_difference_as_percent_of_the_mean_size": 5.0, "mean_absolute_difference_in_changes_between_members_as_percent_of_their_mean_size": 9.1}, "LDA against r²SCAN+rVV10": {"on_each_member's_sign": {"agree": 2, "disagree": 0}, "on_each_pair's_order": {"agree": 1, "disagree": 0}, "mean_difference": -1.05, "mean_absolute_difference_as_percent_of_the_mean_size": 4.1, "mean_absolute_difference_in_changes_between_members_as_percent_of_their_mean_size": 31.8}}}, {"quantity": "the polar phase's e33, in C/m²", "methods_and_checks": ["DFT, for one domain at 0 K, from structures that the learned potential PET-MAD proposed. Each functional has its own relaxations. Signs are for an axis along the polarisation, as counted from the fluorite structure. This quantity wasn't checked against measurements in HfO2 or ZrO2."], "members": [{"member": "Hf0.5Zr0.5O2", "note": "In r²SCAN the polar cell lies 33% of the way from the pure phase to the tetragonal phase, so its piezoelectric constants can be far from an undistorted one's.", "r²SCAN+rVV10": -2.1, "r²SCAN": -3.68, "PBEsol": -1.92, "LDA": -1.89}, {"member": "HfO2", "r²SCAN+rVV10": -1.86, "r²SCAN": -2.84, "PBEsol": -1.75, "LDA": -1.72}, {"member": "ZrO2", "note": "No value in r²SCAN+rVV10. It relaxed to a structure nearer to the tetragonal phase."}], "agreement": {"margin": 0.015, "all methods": {"on_each_member's_sign": {"agree": 2, "disagree": 0}, "on_each_pair's_order": {"agree": 1, "disagree": 0}}, "r²SCAN against r²SCAN+rVV10": {"on_each_member's_sign": {"agree": 2, "disagree": 0}, "on_each_pair's_order": {"agree": 1, "disagree": 0}, "mean_difference": -1.28, "mean_absolute_difference_as_percent_of_the_mean_size": 64.6, "mean_absolute_difference_in_changes_between_members_as_percent_of_their_mean_size": 250.0}, "PBEsol against r²SCAN+rVV10": {"on_each_member's_sign": {"agree": 2, "disagree": 0}, "on_each_pair's_order": {"agree": 1, "disagree": 0}, "mean_difference": 0.145, "mean_absolute_difference_as_percent_of_the_mean_size": 7.3, "mean_absolute_difference_in_changes_between_members_as_percent_of_their_mean_size": 29.2}, "LDA against r²SCAN+rVV10": {"on_each_member's_sign": {"agree": 2, "disagree": 0}, "on_each_pair's_order": {"agree": 1, "disagree": 0}, "mean_difference": 0.175, "mean_absolute_difference_as_percent_of_the_mean_size": 8.8, "mean_absolute_difference_in_changes_between_members_as_percent_of_their_mean_size": 29.2}}}, {"quantity": "the polar phase's d33 with its plane clamped, in pm/V", "methods_and_checks": ["DFT, for one domain at 0 K, from structures that the learned potential PET-MAD proposed. Each functional has its own relaxations. Signs are for an axis along the polarisation, as counted from the fluorite structure. This quantity wasn't checked against measurements in HfO2 or ZrO2."], "members": [{"member": "Hf0.5Zr0.5O2", "note": "In r²SCAN the polar cell lies 33% of the way from the pure phase to the tetragonal phase, so its piezoelectric constants can be far from an undistorted one's. The polar phase's softest strain has a modulus of 60 GPa in r²SCAN+rVV10, 27 GPa in r²SCAN, 57 GPa in PBEsol and 69 GPa in LDA, so the constants d that involve it are uncertain.", "r²SCAN+rVV10": -5.71, "r²SCAN": -11.91, "PBEsol": -5.39, "LDA": -5.01}, {"member": "HfO2", "note": "Its own record lists a doubt. The polar phase's softest strain has a modulus of 64 GPa in r²SCAN+rVV10, 36 GPa in r²SCAN, 60 GPa in PBEsol and 72 GPa in LDA, so the constants d that involve it are uncertain.", "r²SCAN+rVV10": -4.87, "r²SCAN": -8.35, "PBEsol": -4.78, "LDA": -4.43}, {"member": "ZrO2", "note": "No value in r²SCAN+rVV10. It relaxed to a structure nearer to the tetragonal phase."}], "agreement": {"margin": 0.05, "all methods": {"on_each_member's_sign": {"agree": 2, "disagree": 0}, "on_each_pair's_order": {"agree": 1, "disagree": 0}}, "r²SCAN against r²SCAN+rVV10": {"on_each_member's_sign": {"agree": 2, "disagree": 0}, "on_each_pair's_order": {"agree": 1, "disagree": 0}, "mean_difference": -4.84, "mean_absolute_difference_as_percent_of_the_mean_size": 91.5, "mean_absolute_difference_in_changes_between_members_as_percent_of_their_mean_size": 323.8}, "PBEsol against r²SCAN+rVV10": {"on_each_member's_sign": {"agree": 2, "disagree": 0}, "on_each_pair's_order": {"agree": 1, "disagree": 0}, "mean_difference": 0.205, "mean_absolute_difference_as_percent_of_the_mean_size": 3.9, "mean_absolute_difference_in_changes_between_members_as_percent_of_their_mean_size": 27.4}, "LDA against r²SCAN+rVV10": {"on_each_member's_sign": {"agree": 2, "disagree": 0}, "on_each_pair's_order": {"agree": 1, "disagree": 0}, "mean_difference": 0.57, "mean_absolute_difference_as_percent_of_the_mean_size": 10.8, "mean_absolute_difference_in_changes_between_members_as_percent_of_their_mean_size": 31.0}}}, {"quantity": "the tetragonal phase's mean static permittivity", "methods_and_checks": ["DFT, for one domain at 0 K, from structures that the learned potential PET-MAD proposed. Each functional has its own relaxations. Against measurements, the static permittivity of stress-free cells in r²SCAN+rVV10 had errors of −31 to +145% (8 values) in HfO2 and its alloys and −11 to +27% (6 values) in ZrO2 and its alloys."], "members": [{"member": "Hf0.5Zr0.5O2", "note": "In every method the tetragonal cell has distorted with the cell's own period, and only 38 to 50% of the Hf and Zr that could have eight bonds keep them. That can halve its permittivity.", "r²SCAN+rVV10": 41.3, "r²SCAN": 41.7, "PBEsol": 44.4, "LDA": 42.5, "HSE06": 39.9}, {"member": "HfO2", "note": "In every method the tetragonal cell has distorted with the cell's own period, and only 33 to 46% of the Hf and Zr that could have eight bonds keep them. That can halve its permittivity. In r²SCAN+rVV10 the tetragonal cell would deform if it were wholly free, so its permittivity is only that of a held cell. The other methods weren't tested for that. The tetragonal phase's ions don't respond linearly to fields of ±1 MV/cm in r²SCAN+rVV10, so its linear values may hold only for much smaller ones.", "PBEsol": 49.4, "LDA": 43.1, "HSE06": 36.5}, {"member": "ZrO2", "note": "In every method the tetragonal cell has distorted with the cell's own period, and only 46 to 79% of the Hf and Zr that could have eight bonds keep them. That can halve its permittivity. In r²SCAN+rVV10 the tetragonal cell would deform if it were wholly free, so its permittivity is only that of a held cell. The other methods weren't tested for that. The tetragonal phase's ions don't respond linearly to fields of ±1 MV/cm in r²SCAN+rVV10, so its linear values may hold only for much smaller ones.", "PBEsol": 42.7, "LDA": 38.6, "HSE06": 44.9}]}, {"quantity": "the monoclinic phase's mean static permittivity", "methods_and_checks": ["DFT, for one domain at 0 K, from structures that the learned potential PET-MAD proposed. Each functional has its own relaxations. Against measurements, the static permittivity of stress-free cells in r²SCAN+rVV10 had errors of −31 to +145% (8 values) in HfO2 and its alloys and −11 to +27% (6 values) in ZrO2 and its alloys."], "members": [{"member": "Hf0.5Zr0.5O2", "r²SCAN+rVV10": 20.5, "r²SCAN": 20.9, "PBEsol": 21.5, "LDA": 20.4, "HSE06": 20.1}, {"member": "HfO2", "r²SCAN+rVV10": 19.6, "r²SCAN": 20.1, "PBEsol": 20.8, "LDA": 19.7, "HSE06": 19.4}, {"member": "ZrO2", "r²SCAN+rVV10": 21.7, "r²SCAN": 22.0, "PBEsol": 22.6, "LDA": 21.2, "HSE06": 21.1}], "agreement": {"margin": 0.2, "all methods": {"on_each_member's_sign": {"agree": 3, "disagree": 0}, "on_each_pair's_order": {"agree": 3, "disagree": 0}}, "r²SCAN against r²SCAN+rVV10": {"on_each_member's_sign": {"agree": 3, "disagree": 0}, "on_each_pair's_order": {"agree": 3, "disagree": 0}, "mean_difference": 0.4, "mean_absolute_difference_as_percent_of_the_mean_size": 1.9, "mean_absolute_difference_in_changes_between_members_as_percent_of_their_mean_size": 9.5}, "PBEsol against r²SCAN+rVV10": {"on_each_member's_sign": {"agree": 3, "disagree": 0}, "on_each_pair's_order": {"agree": 3, "disagree": 0}, "mean_difference": 1.03, "mean_absolute_difference_as_percent_of_the_mean_size": 5.0, "mean_absolute_difference_in_changes_between_members_as_percent_of_their_mean_size": 14.3}, "LDA against r²SCAN+rVV10": {"on_each_member's_sign": {"agree": 3, "disagree": 0}, "on_each_pair's_order": {"agree": 3, "disagree": 0}, "mean_difference": -0.167, "mean_absolute_difference_as_percent_of_the_mean_size": 1.1, "mean_absolute_difference_in_changes_between_members_as_percent_of_their_mean_size": 28.6}, "HSE06 against r²SCAN+rVV10": {"on_each_member's_sign": {"agree": 3, "disagree": 0}, "on_each_pair's_order": {"agree": 3, "disagree": 0}, "mean_difference": -0.4, "mean_absolute_difference_as_percent_of_the_mean_size": 1.9, "mean_absolute_difference_in_changes_between_members_as_percent_of_their_mean_size": 19.0}}}]}